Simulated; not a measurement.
{"formula": "C3H9AsN6O4", "space_group": "P-1", "property": "surface energy and band edges", "of": {"face": "(1 -1 1)", "termination": "H, with O at 0.12 Å beneath it as cut"}, "method": {"name": "r²SCAN+rVV10 on a slab, with HSE06 for the band edges that are marked so", "program": "dft", "known_error": "In our tests on ten faces, ionisation energies were on average 0.4 eV off in HSE06 and 0.8 in r²SCAN, and up to 1.1 and 1.7 too low (MgO), and seven faces' affinities 0.3 and 0.4 eV off on average, and up to 0.9 and 1.2; the surface energy is untested."}, "notes": ["Layers, chains or molecules can stay where the learned potential left them, with forces under the limit, so the outer atoms' moves are unsure.", "The cut breaks only long contacts, 1.7 H–O (1.53 Å) per nm², for the two new faces together.", "The slab is bare and stoichiometric. A learned potential (PET-OMat) chose its cut and starting positions, from which r²SCAN+rVV10 relaxed it, with its middle held. A reconstruction may have been missed.", "The remaining notes are on the crystal's structure and ground state.", "In a crystal of molecules, the gap in r²SCAN+rVV10 was typically 35 to 45% narrower than by G₀W₀ in our tests."], "caution": "The crystal's structure or ground state is in some doubt; see the notes after the results.", "structure": {"cell": {"a": 4.651, "b": 9.163, "c": 10.312, "alpha": 82.2, "beta": 87.79, "gamma": 82}, "sites": [["C", "2i", 0.0785, 0.3313, 0.3769], ["C", "2i", 0.057, 0.8699, 0.7152], ["C", "2i", 0.2353, 0.8148, 0.5167], ["H", "2i", -0.0608, 0.9049, 0.9018], ["H", "2i", 0.1884, 0.5244, 0.4248], ["H", "2i", 0.1521, 0.7463, 0.127], ["H", "2i", 0.1469, 0.0316, 0.8192], ["H", "2i", 0.2473, 0.2673, 0.2009], ["H", "2i", 0.3083, 0.4804, 0.2739], ["H", "2i", 0.2994, 0.5672, 0.8897], ["H", "2i", 0.3949, 0.7905, 0.3342], ["H", "2i", 0.4805, 0.0666, 0.5942], ["As", "2i", 0.3662, 0.3188, 0.9367], ["O", "2i", 0.1451, 0.1925, 0.9306], ["O", "2i", 0.1847, 0.4871, 0.8699], ["O", "2i", 0.345, 0.708, 0.1724], ["O", "2i", 0.4874, 0.3212, 0.0862], ["N", "2i", 0.105, 0.2437, 0.2795], ["N", "2i", 0.0276, 0.948, 0.815], ["N", "2i", 0.0892, 0.6967, 0.5187], ["N", "2i", 0.2334, 0.4439, 0.3642], ["N", "2i", 0.2303, 0.9018, 0.6132], ["N", "2i", 0.4021, 0.8464, 0.4123]], "relaxed_in": "r²SCAN+rVV10", "starting_structure": "a calculated one from the Materials Cloud three-dimensional crystals database, as copied in the data set Massive Atomic Diversity", "slab": {"atoms": 230, "thickness_A": 17.9, "surface_cell": {"a": 10.84, "b": 11.15, "gamma": 96.1}}}, "values": {"surface_energy_J_per_m2": 0.18, "ionisation_energy_eV": 6.64, "electron_affinity_eV": 2.05, "ionisation_energy_hse06_eV": 7.22, "electron_affinity_hse06_eV": 1.57, "gap_at_face_eV": 4.59, "tensile_surface_stress_averaged_over_directions_N_per_m": 0.0, "outer_atoms_move_out_from_slab_middle_A": {"H": 0.07}}, "ground_state": {"method": "r²SCAN+rVV10", "program": "dft", "energy_above_hull_meV_per_atom": 53, "magnetic_order": "none"}, "notes_on_the_results": {"notes": ["The remaining notes are on the crystal's structure and ground state.", "The crystal's relaxation moved far from the starting structure."]}, "run_times": {"this_property": ["The learned potential PET-OMat, first guess at the structure, which DFT may not use (46 atoms): 20 s on 4 vCPUs (AMD EPYC).", "The learned potential PET-OMat, screening and relaxations of candidate slabs, 4 runs: from 3.5 min (at most 128 atoms, 1 face) to 32 min (at most 200 atoms, 10 faces) on 16 vCPUs, summing to 46 min.", "r²SCAN+rVV10 relaxation in a fixed cell, 6 runs (cell with vacuum): from 71 s (138 atoms, 8 k-points, 5 steps) to 3.0 min (230 atoms, 4 k-points, 15 steps) on 16 vCPUs (Intel Xeon), summing to 11 min.", "r²SCAN+rVV10 single point, 12 runs: from 8 s (46 atoms, 30 k-points) to 59 s (230 atoms, 4 k-points, cell with vacuum) on 16 vCPUs (Intel Xeon), summing to 5.8 min.", "r²SCAN+rVV10 single point with band energies, 5 runs: from 5 s (46 atoms, 12 k-points, bands at 1 k-point) to 3.3 min (230 atoms, 4 k-points, bands at 14 k-points, cell with vacuum) on 16 vCPUs (Intel Xeon), summing to 6.4 min.", "HSE06 single point with band energies (46 atoms, 12 k-points, bands at 4 k-points): 36 s on 16 vCPUs (Intel Xeon).", "HSE06 single point, 3 runs (cell with vacuum): from 39 s (92 atoms, 3 k-points) to 5.4 min (138 atoms, 4 k-points) on 16 vCPUs (Intel Xeon), summing to 8.3 min.", "Together these used 21 vCPU-hours.", "These runs were for 3 cuts of its faces together."]}}